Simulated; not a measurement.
{"formula": "C11H16N4O", "space_group": "P-1", "property": "spin–orbit splittings at the band edges", "method": {"name": "r²SCAN with spin–orbit coupling", "program": "dft", "known_error": "In our tests on 11 semiconductors with no atom heavier than tellurium, r²SCAN's split-off energies were typically 5% under the measured ones (in Carrier and Wei, arXiv:cond-mat/0403409), while its gaps are usually too narrow, and its spin splittings have had only one test against measurement (Sakano et al., arXiv:1205.3005)."}, "notes": ["The bands, and so the gap, were made self-consistent with spin–orbit coupling, with no atom moved.", "The crystal has an inversion, which with time reversal keeps every level twofold, so no band's spins are split.", "Coordinates of k are in the reciprocal axes of the conventional cell.", "The remaining notes are on the crystal's structure and ground state.", "In a crystal of molecules, the gap in r²SCAN+rVV10 was typically 35 to 45% narrower than by G₀W₀ in our tests."], "values": {"r²SCAN_gap_without_the_coupling_eV": 3.87, "r²SCAN_gap_with_the_coupling_eV": 3.87, "valence_top_at": "zone-boundary point k = (0, 0.5, 0)", "conduction_bottom_at": "zone-boundary point k = (0.5, 0.5, 0.5)", "valence_spin_splitting_meV": 0, "valence_spin_splitting_coefficient_α_eV_Å": 0, "conduction_spin_splitting_meV": 0, "conduction_spin_splitting_coefficient_α_eV_Å": 0}, "structure": {"cell": {"a": 6.759, "b": 7.21, "c": 11.884, "alpha": 86.56, "beta": 81.85, "gamma": 64.06}, "sites": [["C", "2i", 0.0078, 0.3662, 0.1964], ["C", "2i", 0.127, 0.1384, 0.9158], ["C", "2i", 0.1575, 0.7154, 0.4869], ["C", "2i", 0.1601, 0.1857, 0.2514], ["C", "2i", 0.1984, 0.5974, 0.8367], ["C", "2i", 0.2754, 0.404, 0.8858], ["C", "2i", 0.2798, 0.6928, 0.3677], ["C", "2i", 0.3458, 0.1799, 0.6229], ["C", "2i", 0.3685, 0.1437, 0.2826], ["C", "2i", 0.4441, 0.9481, 0.33], ["C", "2i", 0.4796, 0.2816, 0.939], ["H", "2i", -0.011, 0.8398, 0.4896], ["H", "2i", 0.009, 0.1126, 0.8731], ["H", "2i", 0.0864, 0.1349, 1.0078], ["H", "2i", 0.1436, 0.5709, 0.5088], ["H", "2i", 0.1674, 0.8352, 0.6262], ["H", "2i", 0.2004, 0.645, 0.3088], ["H", "2i", 0.2932, 0.0182, 0.8901], ["H", "2i", 0.2256, 0.1187, 0.6509], ["H", "2i", 0.2793, 0.6981, 0.8272], ["H", "2i", 0.2758, 0.3396, 0.6518], ["H", "2i", 0.3725, 0.1803, 0.53], ["H", "2i", 0.4506, 0.5758, 0.3676], ["H", "2i", 0.4392, 0.2773, 0.0314], ["H", "2i", 0.4512, 0.2431, 0.2749], ["H", "2i", 0.4045, 0.6493, 0.0797], ["H", "2i", 0.4372, 0.8772, 0.0924], ["O", "2i", 0.2768, 0.7574, 0.5631], ["N", "2i", 0.0556, 0.5264, 0.1695], ["N", "2i", 0.1086, 0.0271, 0.2784], ["N", "2i", 0.1187, 0.3363, 0.8797], ["N", "2i", 0.2841, 0.8845, 0.3257]], "relaxed_in": "r²SCAN+rVV10", "starting_structure": "a measured one from the Crystallography Open Database"}, "ground_state": {"method": "r²SCAN+rVV10", "program": "dft", "energy_above_hull_meV_per_atom": 183, "magnetic_order": "none"}, "notes_on_the_results": {"notes": ["Without the coupling, neither edge is a threefold level that lies clear of the other bands, so no split-off energy is given.", "The remaining notes are on the crystal's structure and ground state.", "Its volume ends 6% smaller than in the measured structure from which it began. The calculation leaves out thermal and zero-point expansion."]}, "run_times": {"this_property": ["r²SCAN single point, 2 runs (64 atoms): 9 s (18 k-points) and 24 s (80 k-points) on 16 vCPUs (Intel Xeon).", "r²SCAN single point with band energies, 2 runs (64 atoms, 18 k-points): 15 s (bands at 90 k-points) and 28 s (bands at 30 k-points) on 16 vCPUs.", "r²SCAN+SOC single point with band energies (64 atoms, 18 k-points, with a search for the band edges over many further k-points): 36 s on 16 vCPUs (Intel Xeon).", "Together these used 30 vCPU-minutes."]}}